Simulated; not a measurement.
{"title": "Diffusion of Sb through OsAl, by Al vacancies", "series": ["Guests in OsAl, on the Al site", "Sb in intermetallic compounds, on a host atom's site"], "method": "Plane-wave PAW DFT in our DFT code, in a neutral periodic cell of the ideal crystal, of fixed size, at 0 K, with no zero-point energy or spin–orbit coupling. The learned potentials PET-MAD-S 1.6 and PET-OMat-S 1.0 proposed starting structures, and give none of the values. r²SCAN relaxed them with quicker settings: a 2×2×2 k-mesh, a smearing of 0.2 eV, coarser grids, larger cores for a host's late metals, and plane waves that fade out around 390 eV. r²SCAN's energies are single points at those structures, on a 5×5×5 mesh (interpolated from a coarser one) with that cutoff at 570 eV and a search for lower electronic and magnetic states, and are extrapolated from a smearing of 0.1 eV to none. PBEsol, RPBE and optB86b-vdW gave single points on the coarse mesh, with spin only where r²SCAN has moments and with those structures stretched to each one's own lattice, and take r²SCAN's correction for the mesh.", "search": "As the barrier was high, each potential led a search of its own. In the one that is kept, the potential found 14 forms and tried 79 paths between them. Over both, r²SCAN made 34 relaxations, screened the saddles that could matter by single points, and made 6 climbing-image elastic bands, from bent starts. No saddle's vibrations were calculated. The search allows one vacancy, within 5.4 Å of the guest, and at most one host atom on a wrong site, so it leaves out clusters of vacancies. This is diffusion through the perfect lattice, while in a real film grain boundaries are often much faster.", "definitions": "The migration barrier is the highest saddle of the lowest path found on which the guest can travel without end, over the defect's lowest form. The pair has to travel as a whole, so the vacancy must also get round the guest, or leave it and come back. A binding energy is positive where the two attract. The activation energies are the highest saddle over the lone guest on its site, with and without the cost of making the vacancy, and hold at low temperature while few guests are paired. But where a vacancy costs less than the binding energy, most guests on these sites are paired in equilibrium, so the one with equilibrium vacancies counts from the pair, and equals the migration barrier. Clusters aren't allowed for. A guest that prefers another sort of site has to pay that difference too. A removed host atom goes to a reservoir at either of two limits. Each is where the host meets that pure element (hexagonal close-packed Os; face-centred cubic Al) or, if that comes first, where the other element's vacancies cost nothing. Each method has its own limits, which are named as in r²SCAN. These are outer bounds, which ignore antisites, the host's other compounds and any that the guest would form. A relaxation volume is by how much the defect would swell a free crystal, and directions are on the conventional cell's three axes.", "known_errors": "Against measurements, the main method's activation energies with equilibrium vacancies, taken at a pure element's chemical potential or midway between the two and not at these records' narrower limits, were 51% off on average (2.25 eV, and at worst 101% too high, for Mo in MoSi₂) for 10 cases in TiC, ZrC, NbC, NiAl, MoSi₂, TiSi₂, CoSi₂ and TiN, and 9 were too high. That misses our mark for the values. The other functionals erred alike. The cell's size and the search's limits explain a part. The rest, which wasn't tested, is probably that real samples are off stoichiometry, and diffuse by clusters of defects or along boundaries. So diffusion in a real film may be many decades faster. The barrier wasn't checked apart from the other terms. In tests, a final mesh 1.6 times as dense moved 9 barriers by 0.01 eV on average (0.4% of their size, and 0.03 eV at most), and 21 vacancies' formation energies by 0.03 eV on average (1.4% of their size, and 0.13 eV at most). Cells of twice the size moved 14 barriers by 0.09 eV on average (3.0% of their size, and 0.39 eV at most), and 12 vacancies' formation energies by 0.07 eV on average (2.3% of their size, and 0.29 eV at most). VASP in our DFT code's place moved 7 barriers by 0.01 eV on average (0.3% of their size, and 0.02 eV at most), and 4 vacancies' formation energies by 0.01 eV on average (0.3% of their size, and 0.02 eV at most). The search can miss a lower path or form. Of 53 routes that a test searched again, twice as hard and with other potentials, 4 ended with a saddle or a resting form over 0.1 eV lower, and 2 with one that much higher, by up to 23% of the barrier. Binding energies are less sure in proportion. The denser mesh moved 7 of them by 0.03 eV on average (9% of their size, and 0.06 eV at most), and the larger cells moved 10 by 0.04 eV (10%, and 0.14 eV at most).", "doubts": ["Some of these results are doubtful; see the notes after them."], "host": {"name": "OsAl", "structure": "CsCl type", "space_group": "Pm-3m (221)", "r²SCAN lattice constants, Å": [2.998, 2.998, 2.998], "r²SCAN bulk modulus, GPa": 253, "supercell": "108 sites, at least 12.72 Å from their images", "formation energy, eV per atom": {"r²SCAN": -0.44, "PBEsol": -0.35, "RPBE": -0.36, "optB86b-vdW": -0.37}, "r²SCAN mean Bader charges, e": {"Os": -2.29, "Al": 2.29}, "r²SCAN chemical potentials, in eV from the pure elements'": {"Os-rich": {"Os": 0.0, "Al": -0.89}, "Al-rich": {"Os": -0.89, "Al": 0.0}}}, "values": {"migration barrier, eV": {"r²SCAN": 4.21, "PBEsol": 4.0, "RPBE": 3.71, "optB86b-vdW": 3.73}, "vacancy's formation energy, eV": {"against pure Al": {"r²SCAN": 3.09, "PBEsol": 3.01, "RPBE": 2.78, "optB86b-vdW": 2.98}, "Os-rich": {"r²SCAN": 2.2, "PBEsol": 2.31, "RPBE": 2.06, "optB86b-vdW": 2.25}, "Al-rich": {"r²SCAN": 3.09, "PBEsol": 3.01, "RPBE": 2.78, "optB86b-vdW": 2.98}}, "activation energy with equilibrium vacancies, eV": {"Os-rich": {"r²SCAN": 5.97, "PBEsol": 5.89, "RPBE": 5.34, "optB86b-vdW": 5.54}, "Al-rich": {"r²SCAN": 6.85, "PBEsol": 6.59, "RPBE": 6.07, "optB86b-vdW": 6.27}}, "the lone vacancy": "It rebuilds itself, which gains 1.41 eV in r²SCAN with the quicker settings. Empty or shared site: Os. An atom of Os stands on a site of Al.", "binding energy of the lowest pair, eV": {"r²SCAN": 0.44, "PBEsol": 0.42, "RPBE": 0.43, "optB86b-vdW": 0.44}, "activation energy at a fixed concentration of vacancies, eV": {"r²SCAN": 3.76, "PBEsol": 3.58, "RPBE": 3.29, "optB86b-vdW": 3.29}, "the path's highest hop that moves the guest": {"in which": "the guest moves 2.81 Å", "its top over the lowest pair, eV": {"r²SCAN": 4.02, "PBEsol": 3.77, "RPBE": 3.43, "optB86b-vdW": 3.49}}, "directions": "That barrier is for travel in all three dimensions.", "agreement": "r²SCAN, PBEsol, RPBE and optB86b-vdW put the migration barrier from 3.71 to 4.21 eV, a spread of 12% of r²SCAN's value."}, "rates": {"about": "Each is log₁₀ of a rate in s⁻¹, as ν exp(−E/kT) with that functional's energy. ν is 7.2 THz, the frequency in a sine-shaped well of the limiting hop's r²SCAN height, length and mass. That leaves out the entropy and the number of equivalent hops, which can add two or more decades, and an error of 0.1 eV is 0.75 decades at 400 °C.", "one pair's passages over the highest saddle": {"100 °C": {"r²SCAN": -44.0, "PBEsol": -41.2, "RPBE": -37.3, "optB86b-vdW": -37.5}, "400 °C": {"r²SCAN": -18.6, "PBEsol": -17.1, "RPBE": -15.0, "optB86b-vdW": -15.1}, "800 °C": {"r²SCAN": -6.9, "PBEsol": -5.9, "RPBE": -4.6, "optB86b-vdW": -4.7}}}, "the lowest form, in r²SCAN": {"form": "The guest is on a site of Al, 0.16 Å from its centre. Empty or shared site: Os (2.4 Å from the guest). An atom of Os (4.7 Å from the guest) stands on a site of Al.", "guest's nearest atoms' distances, Å": {"Os": [2.6, 2.6, 2.61, 2.67, 2.67, 2.67, 2.72], "Al": [2.96, 2.96, 2.96, 3.13, 3.14, 3.14]}, "guest's Bader charge, e": 0.55, "guest's Bader volume, Å³": 16.2, "guest's moment, μB": 0.0, "relaxation volume, Å³": 4.9, "atoms around the guest (x y z from it, Å)": "Os 1.43 1.64 1.43; Os -1.64 -1.43 1.43; Os 1.43 -1.43 -1.65; Os -1.60 1.60 1.42; Os 1.42 1.60 -1.60; Os -1.60 -1.42 -1.60; Os -1.57 1.57 -1.57; Al -0.12 0.12 2.96; Al 2.96 0.11 -0.11; Al -0.11 -2.96 -0.11; Al -0.10 0.10 -3.13; Al -0.10 3.13 -0.10; Al -3.13 0.10 -0.10"}, "the highest saddle, in r²SCAN": {"on a hop in which": "an atom of Al moves 3.06 Å", "that atom's nearest atoms' distances, Å": {"Os": [2.34, 2.34, 2.37, 2.37]}, "guest's nearest atoms' distances, Å": {"Os": [2.61, 2.62, 2.64, 2.64, 2.66, 2.66, 2.66, 2.66], "Al": [3.03, 3.04, 3.09, 3.09, 3.09, 3.32]}, "guest's Bader charge, e": 0.69, "guest's Bader volume, Å³": 14.1, "guest's moment, μB": 0.0, "relaxation volume, Å³": 7.7, "atoms around the guest (x y z from it, Å)": "Os 1.53 -1.51 -1.49; Os 1.53 1.51 -1.49; Os 1.32 1.69 1.55; Os 1.32 -1.69 1.55; Os -1.57 1.53 1.50; Os -1.57 -1.53 1.50; Os -1.57 1.50 -1.54; Os -1.57 -1.50 -1.54; Al -0.09 0.00 3.03; Al -0.01 0.00 -3.04; Al -0.09 3.08 -0.08; Al -0.09 -3.08 -0.08; Al -3.09 0.00 -0.01; Al 2.98 0.00 1.46"}, "path": {"about": "Energies here are r²SCAN's with the quicker settings, over form A, which is the lowest with the final ones. These hops can be repeated without end, and each round advances the guest by 2.12 Å along [1 0 1] on average.", "forms": {"A": {"energy, eV": 0.0, "form": "The guest is on a site of Al, 0.16 Å from its centre. Empty or shared site: Os (2.4 Å from the guest). An atom of Os (4.7 Å from the guest) stands on a site of Al."}, "B": {"energy, eV": 0.15, "form": "The guest is on a site of Al, 0.13 Å from its centre. Empty or shared site: Os (2.5 Å from the guest). An atom of Os (3.9 Å from the guest) stands on a site of Al."}, "C": {"energy, eV": 1.77, "form": "The guest is on a site of Al, 0.04 Å from its centre. Empty site: Al (4.2 Å from the guest)."}, "D": {"energy, eV": 1.55, "form": "The guest is on a site of Al, 0.1 Å from its centre. Empty site: Al (2.9 Å from the guest)."}}, "hops": [{"from": "B", "to": "C", "in which": "an atom of Os moves 2.22 Å", "top, eV": 2.52}, {"from": "C", "to": "D", "in which": "an atom of Al moves 3.06 Å", "top, eV": 4.27}, {"from": "D", "to": "D", "in which": "the guest moves 2.81 Å", "top, eV": 4.08}, {"from": "D", "to": "C", "in which": "an atom of Al moves 3.06 Å", "top, eV": 4.27}, {"from": "C", "to": "B", "in which": "an atom of Os moves 2.22 Å", "top, eV": 2.52}]}, "notes_on_the_results": {"doubts": ["A host atom's hop limits the path, and atoms can take wrong sites well under its top. Cycles with two host atoms on wrong sites weren't tried, so the barrier is an upper bound."]}, "run_times": ["r²SCAN relaxation of the perfect supercell, in our DFT code (108 atoms): 31 s on 16 vCPUs (AMD EPYC).", "r²SCAN single points at the full cutoff, on the fine mesh with a search for lower electronic states, and on the coarse mesh, in our DFT code, 6 runs (107 to 108 atoms): 37 to 58 s each on one H100.", "single points in PBEsol, RPBE, optB86b-vdW, in our DFT code, 4 runs (107 to 108 atoms): 10 to 23 s each on one H100.", "relaxations of a reference crystal or molecule in each functional, in our DFT code, 8 runs (1 to 6 atoms): 6 to 62 s each on 8 vCPUs (AMD EPYC).", "a search for forms and paths with the learned potential PET-MAD-S 1.6, which only proposes structures (107 atoms): 1,146 s on 8 vCPUs (AMD EPYC).", "a stretch of the search for the lowest path, which is many r²SCAN relaxations and elastic bands, in our DFT code, 2 runs (107 atoms): 81 to 123 s each on one H100.", "a search for forms and paths with the learned potential PET-OMat-S 1.0, which only proposes structures (107 atoms): 953 s on 8 vCPUs (AMD EPYC).", "a search for single sites' forms with the learned potential PET-MAD-S 1.6, which only proposes structures, 2 runs (107 to 108 atoms): 162 to 174 s each on 4 vCPUs (AMD EPYC, Intel Xeon).", "r²SCAN relaxations of one site, in our DFT code, 2 runs (107 to 108 atoms): 43 to 82 s each on 8 vCPUs (AMD EPYC, AMD EPYC 9755)."]}